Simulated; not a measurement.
{"formula": "Na3Cr2H9", "space_group": "P-3m1", "property": "phonon spectrum", "method": {"name": "harmonic phonons by finite displacements in r²SCAN", "program": "Our DFT code for the forces and phonopy 4.13 for the interpolation, with our own scripts for the force constants and sums", "known_error": "In our tests of r²SCAN, 11 of 136 crystals with a measured structure had an imaginary mode, and in 7 crystals whose lowest mode was at 20i to 73i cm⁻¹, VASP's lay within 9 cm⁻¹ of it."}, "notes": ["The force constants are from frozen waves at 4 distinct wavevectors, on a superlattice that is at least 10 Å across.", "The LO–TO splitting is from Born charges and ε∞ found by perturbation theory in our DFT code with PBEsol+U, on the crystal as relaxed in PBEsol+U, with a U of 2.8 eV on Cr, so the longitudinal modes and the highest frequency are less sure than the rest.", "The optical frequencies at Γ are without the shift of the longitudinal modes.", "The zone's boundary is listed only where a wave doubles the cell.", "The dispersion's lines are in the reciprocal axes of the conventional cell, and run from Γ up to the wave that doubles the primitive cell. A point with * is interpolated, which is least sure for the lowest branches, and can make a real mode imaginary. At ζ = 0 the longitudinal modes have their shift for that direction.", "A negative frequency is an imaginary one.", "The remaining notes are on the crystal's structure and ground state.", "r²SCAN can choose the wrong magnetic order, or give one to a crystal that really has none."], "caution": "Some of these results are doubtful; see the notes after them.", "structure": {"cell": {"a": 5.138, "c": 6.403}, "sites": [["Na", "1a", 0, 0, 0], ["Na", "2d", "1/3", "2/3", 0.3679], ["Cr", "2d", "1/3", "2/3", 0.8522], ["H", "3e", 0.5, 0, 0], ["H", "6i", 0.1843, 0.8157, 0.6952]], "relaxed_in": "r²SCAN", "starting_structure": "a calculated one from the Alexandria database"}, "values": {"has_imaginary_modes": true, "most_imaginary_frequency_cm-1": -119, "most_imaginary_at": "A", "highest_frequency_cm-1": 1906, "optical_frequencies_at_gamma_cm-1": [-66, -66, 102, 106, 128, 128, 129, 129, 165, 181, 192, 192, 200, 200, 228, 424, 500, 500, 599, 604, 604, 619, 653, 653, 762, 762, 774, 774, 804, 804, 1583, 1583, 1603, 1603, 1609, 1690, 1853, 1853, 1890], "highest_longitudinal_frequency_at_gamma_cm-1": 1905, "frequencies_at_zone_boundary_cm-1": {"A": [-119, -119, -29, 68, 68, 90, 90, 96, 130, 130, 140, 168, 170, 192, 192, 205, 205, 241, 444, 526, 526, 604, 605, 605, 613, 644, 644, 745, 745, 787, 787, 807, 818, 1564, 1564, 1621, 1621, 1683, 1686, 1853, 1853, 1906], "M": [-91, 83, 85, 96, 110, 130, 134, 140, 148, 149, 166, 171, 191, 206, 219, 221, 372, 374, 378, 408, 499, 609, 626, 632, 635, 638, 661, 739, 758, 758, 763, 790, 805, 1561, 1597, 1605, 1623, 1651, 1673, 1854, 1888, 1890], "L": [61, 77, 87, 107, 119, 123, 126, 139, 139, 146, 167, 176, 203, 208, 218, 218, 356, 383, 392, 395, 478, 605, 626, 636, 641, 646, 656, 744, 752, 754, 779, 787, 794, 1584, 1588, 1603, 1604, 1640, 1680, 1855, 1885, 1891]}, "dispersion_cm-1": {"(ζ, 0, 0)": {"ζ = 0": [-66, -59, 0, 0, 0, 102, 106, 128, 128, 129, 159, 165, 181, 192, 200, 200, 226, 228, 424, 500, 500, 599, 604, 604, 619, 653, 664, 762, 762, 774, 776, 804, 804, 1583, 1603, 1603, 1609, 1648, 1690, 1853, 1883, 1890], "ζ = 1/4*": [-71, 57, 62, 86, 98, 120, 125, 132, 134, 162, 167, 178, 184, 196, 208, 223, 233, 262, 436, 484, 498, 602, 606, 611, 627, 647, 667, 751, 760, 767, 769, 798, 804, 1570, 1585, 1615, 1626, 1657, 1669, 1854, 1888, 1890], "ζ = 1/2": [-91, 83, 85, 96, 110, 130, 134, 140, 148, 149, 166, 171, 191, 206, 219, 221, 372, 374, 378, 408, 499, 609, 626, 632, 635, 638, 661, 739, 758, 758, 763, 790, 805, 1561, 1597, 1605, 1623, 1651, 1673, 1854, 1888, 1890]}, "(ζ, ζ, 0)": {"ζ = 0": [-66, -59, 0, 0, 0, 102, 106, 128, 128, 129, 159, 165, 181, 192, 200, 200, 226, 228, 424, 500, 500, 599, 604, 604, 619, 653, 664, 762, 762, 774, 776, 804, 804, 1583, 1603, 1603, 1609, 1648, 1690, 1853, 1883, 1890], "ζ = 1/3*": [72, 97, 101, 101, 131, 131, 146, 153, 153, 154, 178, 178, 205, 215, 215, 235, 290, 290, 451, 451, 485, 614, 614, 638, 641, 646, 646, 738, 749, 749, 779, 795, 795, 1592, 1593, 1593, 1622, 1622, 1683, 1857, 1890, 1890], "ζ = 1/2": [-91, 83, 85, 96, 110, 130, 134, 140, 148, 149, 166, 171, 191, 206, 219, 221, 372, 374, 378, 408, 499, 609, 626, 632, 635, 638, 661, 739, 758, 758, 763, 790, 805, 1561, 1597, 1605, 1623, 1651, 1673, 1854, 1888, 1890]}, "(0, 0, ζ)": {"ζ = 0": [-66, -66, 0, 0, 0, 102, 113, 128, 128, 129, 129, 165, 192, 192, 200, 200, 226, 228, 424, 500, 500, 601, 604, 604, 619, 653, 653, 762, 762, 774, 774, 804, 816, 1583, 1583, 1603, 1603, 1668, 1690, 1853, 1853, 1905], "ζ = 1/4*": [-95, -95, 41, 41, 68, 69, 112, 112, 117, 129, 129, 167, 192, 192, 201, 203, 203, 238, 434, 513, 513, 603, 605, 605, 616, 648, 648, 752, 752, 783, 783, 805, 817, 1571, 1571, 1614, 1614, 1674, 1690, 1853, 1853, 1905], "ζ = 1/2": [-119, -119, -29, 68, 68, 90, 90, 96, 130, 130, 140, 168, 170, 192, 192, 205, 205, 241, 444, 526, 526, 604, 605, 605, 613, 644, 644, 745, 745, 787, 787, 807, 818, 1564, 1564, 1621, 1621, 1683, 1686, 1853, 1853, 1906]}}, "density_of_states": {"bin_width_cm-1": 100, "percent_of_modes": [7, 24, 9, 3, 6, 1, 14, 13, 2, 0, 0, 0, 0, 0, 0, 6, 9, 0, 7, 0], "percent_imaginary": 1.1}, "mean_frequency_cm-1": null, "zero_point_energy_meV_per_atom": null, "vibrational_entropy_J_per_K_mol_atoms": null, "isochoric_heat_capacity_J_per_K_mol_atoms": null}, "ground_state": {"method": "r²SCAN", "program": "our DFT code", "energy_above_hull_meV_per_atom": 3, "magnetic_order": "antiferromagnetic"}, "notes_on_the_results": {"notes": ["There are imaginary modes at 3 of the 4 wavevectors that were calculated. The lowest calculated mode is 119i cm⁻¹ at A. It has 94% of its kinetic energy on H. H moves furthest. So the crystal would distort at 0 K, unless zero-point motion prevents it. Heat can make such a structure stable, which harmonic phonons can't show.", "The sums over the modes don't count as values, since they need every mode to be real. With every imaginary mode, which is 1.1% of all, taken as a real one of the same size, the sums over the zone give a mean frequency of 666 cm⁻¹, a zero-point energy of 123.9 meV per atom, and at 298 K an entropy of 16.8 and a heat capacity of 14.4 J/(K·mol of atoms). The lowest gap in the spectrum runs from 526 to 599 cm⁻¹.", "The forces are those of its calculated antiferromagnetic order at 0 K.", "The remaining notes are on the crystal's structure and ground state.", "Without a U, the gap in r²SCAN of a compound with moments on an open d shell can be several times too narrow."]}, "run_times": {"this_property": ["Our DFT code, r²SCAN single point (14 atoms, 144 k-points, spin-polarised): 48 s on 4 vCPUs (Intel Xeon).", "Our DFT code, r²SCAN single point, 47 runs (spin-polarised): from 8 s (14 atoms, 144 k-points) to 39 s (28 atoms, 72 k-points) on 16 vCPUs, summing to 13 min.", "Our DFT code, PBEsol+U single point, 2 runs (14 atoms, spin-polarised): 19 s (100 k-points) and 33 s (288 k-points) on 4 vCPUs (Intel Xeon).", "Our DFT code, PBEsol+U relaxation (14 atoms, 100 k-points, spin-polarised, 6 steps): 11 s on 4 vCPUs (AMD EPYC).", "Our DFT code, PBEsol+U single point with band energies (14 atoms, 288 k-points, bands at 79 k-points, spin-polarised): 7 s on 16 vCPUs (AMD EPYC).", "Our DFT code, PBEsol+U single point with band energies (14 atoms, 288 k-points, bands at 30 k-points, spin-polarised): 32 s on 4 vCPUs (Intel Xeon).", "Our DFT code, PBEsol+U DFPT permittivity and Born charges with their ground state (14 atoms, 100 k-points, further k-points of its own for the field's response, spin-polarised): 9 s on 16 vCPUs (AMD EPYC).", "phonopy, phonon spectrum and thermal properties from given force constants (14 atoms): 5 s on 4 vCPUs (AMD EPYC).", "phonopy, phonon density of states from given force constants (14 atoms): 2 s on 4 vCPUs (AMD EPYC).", "phonopy, phonon dispersion from given force constants (14 atoms): 1 s on 4 vCPUs (AMD EPYC).", "Together these used 3.8 vCPU-hours."]}}